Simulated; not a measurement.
{"formula": "Ga2Se3", "space_group": "Cc", "property": "surface energy and band edges", "of": {"face": "(1 1 0)", "terminations": ["Se, with GaSe at 0.87 Å beneath it as cut", "Ga, with Se at 0.66 Å beneath it as cut"]}, "method": {"name": "r²SCAN on a slab", "program": "our DFT code"}, "notes": ["The cut breaks 6.7 Ga–Se (2.45 to 2.47 Å) bonds per nm², for the two new faces together.", "The slab's two sides differ, so its energy and stress are their means, and any pair of numbers is in the order of the terminations.", "The slab is bare and stoichiometric. A learned potential (PET-OMat) chose its cut.", "The remaining notes are on the crystal's structure and ground state.", "The gap in r²SCAN is typically 20 to 30% too narrow, by our tests."], "caution": "Some of these results are doubtful; see the notes after them.", "structure": {"cell": {"a": 6.727, "b": 11.827, "c": 6.695, "beta": 108.64}, "sites": [["Ga", "4a", 0, 0.0852, 0], ["Ga", "4a", 0.0321, 0.2512, 0.5035], ["Se", "4a", 0.1341, 0.4146, 0.3634], ["Se", "4a", 0.145, 0.2566, 0.8899], ["Se", "4a", 0.1619, 0.0781, 0.3851]], "relaxed_in": "r²SCAN", "starting_structure": "a measured one from the Crystallography Open Database", "slab": {"atoms": 40, "thickness_A": 22.4, "surface_cell": {"a": 6.7, "b": 6.8, "gamma": 80.9}}}, "values": {"mean_surface_energy_J_per_m2": null, "ionisation_energy_eV": null, "electron_affinity_eV": null}, "ground_state": {"method": "r²SCAN", "program": "our DFT code", "energy_above_hull_meV_per_atom": 0, "magnetic_order": "none"}, "notes_on_the_results": {"notes": ["As cut, the slab has an electric field inside, from a polar cut or from charge that passes between its sides, and it wasn't relaxed. Another termination of this face needn't have one. Such a field tilts a slab's levels, and makes its energy depend on its thickness. So its figures are unreliable, and none is given as a value.", "The remaining notes are on the crystal's structure and ground state.", "Only estimates put some other structures of this formula higher, so one may still be lower. They rest partly on a stored DFT result in VASP's r²SCAN, shifted by a fit to the scale of our DFT code's r²SCAN, and partly on a structure that a learned potential relaxed, and DFT didn't."], "on_the_method": {"known_error": "None applies, since it gives no value."}}, "run_times": {"this_property": ["The learned potential PET-OMat, screening and relaxations of candidate slabs, 4 runs (at most 128 atoms): from 1.7 min (1 face) to 8.8 min (14 faces) on 16 vCPUs, summing to 15 min.", "Our DFT code, r²SCAN relaxation in a fixed cell, 7 runs (cell with vacuum): from 57 s (30 atoms, 9 k-points, 4 steps) to 10 min (30 atoms, 36 k-points, 4 steps) on 16 vCPUs, summing to 28 min.", "Our DFT code, r²SCAN single point, 8 runs: from 7 s (10 atoms, 54 k-points) to 51 s (30 atoms, 9 k-points, cell with vacuum) on 4 vCPUs (AMD EPYC), summing to 3.0 min.", "Our DFT code, r²SCAN single point, 19 runs: from 11 s (20 atoms, 36 k-points) to 11 min (50 atoms, 63 k-points, cell with vacuum) on 16 vCPUs, summing to 70 min.", "Our DFT code, r²SCAN single point (100 atoms, 35 k-points, cell with vacuum): 29 min on 32 vCPUs (AMD EPYC).", "Our DFT code, r²SCAN single point with band energies, 3 runs (40 atoms, bands at 20 k-points, cell with vacuum): from 94 s (9 k-points) to 25 min (72 k-points) on 16 vCPUs, summing to 29 min.", "Our DFT code, r²SCAN single point with band energies, 2 runs (10 atoms, bands at 1 k-point): 6 s (3×3×3 k-mesh) and 7 s (36 k-points) on 4 vCPUs (AMD EPYC).", "Our DFT code, HSE06 single point with band energies (10 atoms, 36 k-points, bands at 1 k-point): 79 s on 16 vCPUs (Intel Xeon).", "Our DFT code, HSE06 single point, 3 runs (30 atoms, cell with vacuum): from 5.1 min (4 k-points) to 12 min (9 k-points) on 16 vCPUs (AMD EPYC), summing to 24 min.", "Together these used 60 vCPU-hours.", "These runs were for 7 cuts of its faces together."]}}